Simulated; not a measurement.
{"molecule": "InCl(NH2)2", "what": "The cross section and rate for the ionisation of diamidochloroindium by electrons, with its polarisability, in the gas", "formula": "H4ClInN2", "ligands": {"NH2": "amido"}, "about": "Each species is calculated as one molecule in vacuum, in its lowest form found. Molecules are chosen to fill series, and some have never been made.", "series": ["The ions of MCl(NH2)2, in the gas", "The ions of In(NH2)2X, in the gas", "The ions of InClX2, in the gas", "The ions of InCl₃₋ₙ(NH2)ₙ, in the gas", "The ions of InCl(NH2)ₙ, in the gas"], "method": {"structure": "The lowest form found of the neutral, a singlet, from starts that the learned potential OrbMol-v2 proposed. It was relaxed in ωB97X-D3(BJ), in PySCF.", "cross_section": "The binary-encounter-Bethe (BEB) model of Kim and Rudd (Phys. Rev. A 50, 3954), a formula with no fitted constant, on the binding and kinetic energies of Hartree–Fock orbitals from PySCF 2.15.1. Those are in def2-TZVP. The level with the largest share (99%) of the orbital that ωB97X-D3(BJ)'s ion lacks is moved to ωB97M-V's vertical ionisation energy, as is any that lies above that, and the others keep Hartree–Fock's energies, which are often too deep. The rates depend strongly on those levels, so they're rougher than the peak. It's the total over all the ions that a collision gives, but leaves out excitation followed by autoionisation. Orbitals of like energies are listed together. Atoms beyond Ne have that basis uncontracted, and SBKJC core potentials, after Huo and Kim (Chem. Phys. Lett. 319, 576). Ionisation from those cores is left out.", "on_G₀W₀'s_levels": "The same sum, on ωB97X-D3(BJ)'s orbitals in that basis, with their binding energies from PySCF's G₀W₀ (density-fitted, by analytic continuation), and with no level moved. Each estimates a band of the photoelectron spectrum, without spin–orbit coupling, though beyond about 20 eV a real band often breaks up into satellites. Levels that DFT puts deeper than 40 eV only keep DFT's energies, and are marked so. A level's make-up is Löwdin's, in the free atoms' orbitals.", "dipole_and_polarisability": "ωB97M-V without its VV10 term, in PySCF, with all electrons in x2c-TZVPPall and diffuse functions. The polarisability is the electronic part alone, from the dipole in small static fields."}, "checks_against_measurements": ["On 13 measured peak cross sections of main-group molecules (etchants, CO2 and halides of Si, Ga, Ge and Sn), BEB on Hartree–Fock's levels is off by a mean of 1.54 Å² (20.6%), and it misses the limits that were set beforehand (20% in values, 50% in their differences, and 85% of those with the right sign). Its mean signed error is -9.8%, and its largest is 3.71 Å². Its differences between related molecules are 38% off, and 10 of the 11 that are clearly not zero have the right sign. On those 13, BEB on G₀W₀'s levels is off by 22.7%, and misses the limits too. On 7 more (alcohols, oxides of nitrogen and C2H2), which are too few to judge, the two are off by 12.5% and 20.6%, or 16.1% and 19.5% with a rough value for SiMe4.", "The rates, and the cross sections away from the peak, aren't checked.", "On 240 measured photoelectron bands up to 20 eV, of 50 small closed-shell molecules with no metal (matched in order), G₀W₀ is off by a mean of 0.24 eV (1.6%) and at most 1.0 eV, which passes the limit of 3% that was set beforehand. On 58 measured first bands of closed shells, many with heavy atoms, G₀W₀ is off by a mean of 0.15 eV (1.3%) and at most 0.5 eV, which passes the limit of 3% that was set beforehand. Radicals' aren't checked.", "On 16 measured polarisabilities (of hydrides, halides, three metallocenes and OsO4), ωB97M-V is off by a mean of 0.31 Å³ (3.6%), which passes the limit of 6% that was set beforehand, as do its trends. It had no case like this one, so this counts as unchecked."], "vertical_ionisation_energy_eV": {"ωB97M-V": 9.66, "PBE0-D3(BJ)": 9.21, "r²SCAN-D4": 8.97, "B2GP-PLYP-D3(BJ)": 9.53, "CCSD(T)": 9.63}, "Hartree–Fock_orbitals_[binding_eV,kinetic_eV,electrons]": [[10.7, 41.9, 2, "moved to the ionisation energy"], [11.2, 37.2, 2], [12.0, 24.8, 4], [12.8, 31.0, 2], [13.8, 41.9, 2], [16.0, 32.6, 2], [17.5, 35.6, 4], [27.3, 72.4, 2], [28.0, 104.3, 4], [28.5, 122.4, 4], [29.5, 68.4, 2], [30.8, 62.4, 4], [97.9, 89.6, 6], [145.1, 59.7, 2], [422.9, 601.9, 4]], "BEB_cross_section_Å²": {"10 eV": 0.0393, "12 eV": 0.37, "15 eV": 1.8, "20 eV": 4.36, "30 eV": 7.86, "50 eV": 11.1, "70 eV": 11.9, "100 eV": 11.7, "200 eV": 9.57, "500 eV": 5.81, "1000 eV": 3.59}, "its_peak": {"eV": 78, "Å²": 11.9}, "BEB_rate_coefficient_for_Maxwellian_electrons_m³_per_s": {"kT = 2 eV": {"value": 2.7e-16, "with_the_methods'_highest_and_lowest_ionisation_energies": [2.7e-16, 3.4e-16]}, "kT = 3 eV": {"value": 2.3e-15, "with_the_methods'_highest_and_lowest_ionisation_energies": [2.3e-15, 2.7e-15]}, "kT = 5 eV": {"value": 1.5e-14, "with_the_methods'_highest_and_lowest_ionisation_energies": [1.5e-14, 1.7e-14]}, "kT = 10 eV": {"value": 8.1e-14, "with_the_methods'_highest_and_lowest_ionisation_energies": [8.1e-14, 8.4e-14]}}, "on_G₀W₀'s_levels": {"G₀W₀_levels_[binding_eV,kinetic_eV,electrons,make-up]": [[9.7, 43.6, 2, "95% N 2p"], [10.3, 38.0, 2, "75% N 2p"], [11.2, 27.1, 2, "89% Cl 3p"], [11.4, 23.9, 2, "85% Cl 3p"], [12.1, 32.6, 2, "66% Cl 3p, 20% N 2p"], [12.9, 43.1, 2, "70% N 2p"], [15.1, 32.2, 2, "48% N 2p, 29% In 5s"], [16.4, 36.6, 4, "64% N 2p, 32% H 1s"], [23.7, 83.1, 2, "58% In 4d, 30% Cl 3s"], [24.5, 105.6, 4, "78% In 4d"], [25.1, 120.8, 4, "99% In 4d"], [25.3, 54.1, 2, "51% Cl 3s, 41% In 4d"], [26.7, 60.9, 4, "52% N 2s, 22% H 1s"], [85.6, 89.8, 6, "100% In 4p", "DFT's"], [128.7, 60.4, 2, "99% In 4s", "DFT's"], [391.8, 601.4, 4, "100% N 1s", "DFT's"]], "BEB_cross_section_Å²": {"10 eV": 0.0337, "12 eV": 0.615, "15 eV": 2.33, "20 eV": 5.19, "30 eV": 9.09, "50 eV": 12.5, "70 eV": 13.3, "100 eV": 13.0, "200 eV": 10.6, "500 eV": 6.4, "1000 eV": 3.94}, "its_peak": {"eV": 76, "Å²": 13.3}, "BEB_rate_coefficient_for_Maxwellian_electrons_m³_per_s": {"kT = 2 eV": 3.6e-16, "kT = 3 eV": 3e-15, "kT = 5 eV": 1.9e-14, "kT = 10 eV": 9.4e-14}, "agreement": "Its first level, at 9.70 eV, is within 1% of ωB97M-V's vertical ionisation energy. Its peak is 12% above that on Hartree–Fock's levels, and its rate at kT = 3 eV is 27% above theirs."}, "in_ωB97M-V": {"dipole_moment_D": 3.33, "mean_polarisability_Å³": 10.1}, "atoms_in_ωB97X-D3(BJ)_Å": "In 0.000 0.000 0.000; Cl -1.971 1.217 0.200; N 1.558 1.024 -0.725; H 1.516 2.029 -0.641; H 2.493 0.701 -0.531; N -0.167 -1.966 0.326; H -0.963 -2.269 0.868; H 0.651 -2.494 0.588", "run_times": ["ωB97X-D3(BJ) relaxations of a neutral species, with its vibrations, and its single points in four functionals and with spin–orbit coupling, and its ions at that structure, its Hartree–Fock orbitals and its dipole in small fields, in PySCF (8 atoms): 570 s on 4 vCPUs (AMD EPYC).", "ωB97X-D3(BJ) single points of a neutral and its cation, with the neutral's Hartree–Fock orbitals and G0W0 levels, in PySCF (8 atoms): 51 s on 4 vCPUs (Intel Xeon)."]}